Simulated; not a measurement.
{"formula": "C15H13N3O2S", "space_group": "P-1", "property": "orbital make-up of the electronic states", "method": {"name": "r²SCAN+rVV10, with Löwdin's projections of the states", "program": "our DFT code", "known_error": "In our tests on 61 crystals, our DFT code and VASP agreed within 0.05 eV on a centre and 1 point on a share nine times in ten, but another choice of orbitals often changes a share by 10 to 60% of itself, and typically moves a centre by 0.1 eV, or by 0.3 for an early metal's d and 0.7 for a metal's p."}, "notes": ["Our DFT code projects the states on free atoms' orbitals, made orthogonal by Löwdin's method, and our own script averages over energy, so counts and shares are approximate.", "A shell's centre is the mean energy of the middle 80% of its filled states, over all its element's atoms, and its marks are the means around their 10% and 90% points. Its count includes its share of the bonds, so a formally empty shell has one too.", "Energies are from the valence-band top, and states are counted down to −12 eV. A shell may have gaps between its marks, so its centre is a mean and needn't be a level. Weight in a distant band can pull a mark far out, and the centre too.", "The shares of the highest filled and the lowest empty state are means over any states that are degenerate with them. Those within 0.3 eV can differ, since a flatter band nearby can outweigh that state.", "The rest of the states lies in shells that aren't named, such as most elements' outer s, or in no orbital, as between the atoms."], "caution": "Some of these results are doubtful; see the notes after them.", "values": {"filled_shells": {"C 2p": {"electrons_per_atom": 2.8, "centre_eV": -5.07, "lower_mark_eV": -9.6, "upper_mark_eV": -1.4}, "H 1s": {"electrons_per_atom": 0.7, "centre_eV": -6.01, "lower_mark_eV": -9.9, "upper_mark_eV": -3.5}, "O 2p": {"electrons_per_atom": 4.8, "centre_eV": -4.11, "lower_mark_eV": -7.5, "upper_mark_eV": -2.5}, "N 2p": {"electrons_per_atom": 3.4, "centre_eV": -5.16, "lower_mark_eV": -9.8, "upper_mark_eV": -0.7}, "S 3p": {"electrons_per_atom": 1.6, "centre_eV": -7.87, "lower_mark_eV": -11.3, "upper_mark_eV": -4.3}}, "shares_within_0.3_eV_of_the_valence_band_top_percent": {"C 2p": 68, "N 2p": 27, "H 1s": 2, "O 2p": 2, "the rest": 1}, "shares_within_0.3_eV_of_the_conduction_band_bottom_percent": {"N 2p": 55, "C 2p": 35, "O 2p": 4, "H 1s": 2, "S 3p": 1, "the rest": 3}, "shares_of_the_highest_filled_state_percent": {"C 2p": 70, "N 2p": 25, "H 1s": 2, "O 2p": 1, "the rest": 1}, "shares_of_the_lowest_empty_state_percent": {"N 2p": 54, "C 2p": 36, "O 2p": 4, "H 1s": 2, "S 3p": 1, "the rest": 3}}, "structure": {"cell": {"a": 6.866, "b": 9.023, "c": 12.09, "alpha": 93.96, "beta": 105.02, "gamma": 110.82}, "sites": [["C", "2i", 0.0146, 0.3143, 0.0451], ["C", "2i", 0.0878, 0.1365, 0.8771], ["C", "2i", 0.1241, 0.9036, 0.1174], ["C", "2i", 0.1595, 0.8151, 0.0314], ["C", "2i", 0.2264, 0.3531, 0.0389], ["C", "2i", 0.2191, 0.3908, 0.6152], ["C", "2i", 0.2492, 0.4836, 0.4527], ["C", "2i", 0.2645, 0.2634, 0.9551], ["C", "2i", 0.2609, 0.5039, 0.341], ["C", "2i", 0.2666, 0.5561, 0.641], ["C", "2i", 0.2842, 0.6158, 0.5377], ["C", "2i", 0.3022, 0.6568, 0.315], ["C", "2i", 0.2961, 0.647, 0.7547], ["C", "2i", 0.324, 0.7695, 0.5081], ["C", "2i", 0.3322, 0.7882, 0.3971], ["H", "2i", 0.0142, 0.615, 0.8896], ["H", "2i", 0.1719, 0.2363, 0.4598], ["H", "2i", 0.2386, 0.4028, 0.2786], ["H", "2i", 0.259, 1.0026, 0.179], ["H", "2i", 0.2667, 0.566, 0.8169], ["H", "2i", 0.1855, 0.7104, 0.7459], ["H", "2i", 0.3127, 0.6779, 0.229], ["H", "2i", 0.3236, 0.8482, 0.0252], ["H", "2i", 0.3622, 0.4525, 0.1002], ["H", "2i", 0.343, 0.8694, 0.5709], ["H", "2i", 0.359, 0.9045, 0.3711], ["H", "2i", 0.4283, 0.2906, 0.9497], ["H", "2i", 0.4619, 0.7394, 0.7898], ["O", "2i", 0.0577, 0.1138, 0.2889], ["O", "2i", 0.3437, 0.0214, 0.8055], ["N", "2i", 0.1492, 0.1451, 0.6572], ["N", "2i", 0.1932, 0.2925, 0.6933], ["N", "2i", 0.2086, 0.3485, 0.5014], ["S", "2i", 0.1332, 0.0326, 0.764]], "relaxed_in": "r²SCAN+rVV10", "starting_structure": "a measured one from the Crystallography Open Database"}, "ground_state": {"method": "r²SCAN+rVV10", "program": "our DFT code", "energy_above_hull_meV_per_atom": 269, "magnetic_order": "none"}, "notes_on_the_results": {"notes": ["What a shell has below the lowest energy that is counted, as in the 2s bands of N, O and F, is left out, so its count can be short. That limit may run through a band here, so the marks and centres of S 3p may depend on it.", "The remaining notes are on the crystal's structure and ground state.", "Its volume ends 7% smaller than in the measured structure from which it began. The calculation leaves out thermal and zero-point expansion.", "In our tests on crystals of molecules, so narrow a gap in r²SCAN+rVV10 was typically 25 to 40% narrower than HSE06's, which may itself be too narrow."]}, "run_times": {"this_property": ["Our DFT code, r²SCAN+rVV10 single point with density of states (68 atoms, 36 k-points, 315-point k-mesh for the density of states): 1.9 min on 16 vCPUs (AMD EPYC)."]}}